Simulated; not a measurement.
{"property": "binding of a point defect to a dislocation", "host": "Si", "host_structure": "diamond-cubic", "dislocation": "Frank partial of vacancy type", "burgers_vector": "1/3⟨111⟩, 3.14 Å long", "line": "⟨110⟩", "fault_plane": "{111}", "form": "5/7 ring, with every atom fourfold (rings as seen along the line), which in r²SCAN lies 0.07 eV/Å above the lowest form found", "defect": "Pt in place of Si", "series": ["Substitutes for Si, and its vacancy, at the Frank partial of vacancy type in Si, by defect", "Pt in place of Si at the dislocations of Si, by dislocation", "Substitutional Pt at the Frank partial of vacancy type in diamond-cubic elements, by host"], "definition": "The defect's energy in the perfect crystal less that at its best place found at the core, each over the same cell without it, so that a positive value means attraction. The defect is defined by the atoms added and removed, and may take any shape. The main value has the Fermi level at the middle of each method's own gap, and on each side the charge that HSE06 makes stable there, among those found. The cores' own bands keep their filling.", "cell": "A periodic cell of 616 atoms, 15.4 Å long along the line, has two straight dislocations of opposite sign, joined by a ribbon of intrinsic stacking fault. Each lies 16 Å from the nearest other, and the cell was strained to cancel its mean stress, except along the line. One dislocation takes the defect.", "method": "Plane-wave PAW DFT in our DFT code, at 0 K, with no vibrations or spin–orbit coupling. Every run has a cutoff of 330 eV (the middle of its fade, and below the program's default for many elements) and Gaussian smearing of 0.01 eV. r²SCAN relaxed the structures, at its own lattice. The values in HSE06 and a dielectric-dependent r²SCAN hybrid (8.5% exact exchange, which is 1/ε∞ in r²SCAN) are single points on those. Each supercell's energy follows our DFT code's search for lower electronic states, magnetic ones included. The reference is a perfect supercell of 576 atoms with the same length along the line. Forces are under 0.02 eV/Å, at the k-point (¼, ¼, ¼). Charged cells have Kumagai and Oba's correction, with r²SCAN's static permittivity (a mean of 11.7), and the two cells are aligned by the potential at the atoms farthest from the cores. A charge counts only where our own test finds its carriers bound to the defect, and not spread through the cell or along a core. A carrier that only a hybrid's own relaxation would trap is missed.", "search": "At the core the learned potential PET-MAD made 65 relaxations, from unlike sites and from random leaps. At each charge of the main search another learned potential relaxed 45 starts. DFT relaxed 21 structures: the lowest of those and some sites picked for their strain or bonding, and at other charges its own lowest and some with a bond opened. The perfect crystal was searched likewise, with 5 in DFT.", "known_errors": "This kind of calculation missed its small check against measurements. In Si, r²SCAN binds neutral O 44% and neutral B 90% more strongly than measured, and neutral Au 53% more weakly, though measurements average over sites. A weaker check of sites, mostly against images of nitride alloys, passed with 9 of 10: in eight cases in GaN, AlN and diamond (four from one experiment) r²SCAN puts the solute on the observed side of the core, as its size alone would, and in GaN it picks the dislocation that gathers more Al, but not the one that gathers more Mg. Binding energies in other hosts, and the charge levels, are unchecked. In 15 repeats, a cell with 1.8 times the atoms changed r²SCAN's binding by 0.025 eV (3%) on average, and by up to 0.08 eV (20%) for a charged dopant in GaAs. In 5, a longer line changed it by 0.016 eV (1%) on average. In 29 random cases, two searches from different seeds, one twice as wide and neither with exchanges of atoms, gave main values within 0.05 eV in 25. For a vacancy and an interstitial in SiC they differed by 0.6 and 0.7 eV (19 and 66%). In 6 cases the energy at some charge differed by over 0.1 eV, so the other charges and the levels are less sure. On 67 bindings in 14 semiconductors, r²SCAN in VASP differed by 0.024 eV (2%) on average, and at most by 0.18 eV (43%), for Cu in InP. That leaves out five in which VASP ended in another spin state, and those in which it gave no value. In 58 tests of r²SCAN, PBEsol and RPBE on small cells, these settings gave forces within 0.5% of those at 600 eV with the default cores.", "charge": {"at_the_core": 0, "in_the_perfect_crystal": 0}, "binding_energy_eV": {"r²SCAN": 1.6, "HSE06": 1.68, "dielectric-dependent r²SCAN hybrid": 1.63}, "agreement": "All find attraction. They span 0.08 eV, or 5% of their mean size.", "by_charge": {"+2": {"r²SCAN at the core": "leaves holes in a band", "r²SCAN in the perfect crystal": "4 Si at 2.36 Å, 0.0 μB"}, "+1": {"r²SCAN at the core": "5 Si at 2.33–2.61 Å, 1.0 μB", "r²SCAN in the perfect crystal": "4 Si at 2.35–2.36 Å, 1.0 μB", "binding_eV": {"r²SCAN": 1.36, "HSE06": 1.55}}, "0": {"r²SCAN at the core": "6 Si at 2.37–2.52 Å, 0.0 μB", "r²SCAN in the perfect crystal": "4 Si at 2.33–2.34 Å, 0.0 μB", "binding_eV": {"r²SCAN": 1.6, "HSE06": 1.68}}, "−1": {"r²SCAN at the core": "4 Si at 2.35–2.40 Å, 1.0 μB", "r²SCAN in the perfect crystal": "4 Si at 2.32–2.33 Å, 1.0 μB", "binding_eV": {"r²SCAN": 1.77, "HSE06": 1.86}}, "−2": {"r²SCAN at the core": "4 Si at 2.33–2.40 Å, 0.0 μB", "r²SCAN in the perfect crystal": "4 Si at 2.31 Å, 0.0 μB, and metastable, as freeing carriers to a band gains 0.24 eV"}}, "charge_levels": {"about": "Transitions between the charges that count, in eV above the perfect crystal's valence edge, so with no shallow, hydrogen-like ones. HSE06 has only the charges that r²SCAN makes stable, or nearly so, in or near its gap, at the core or in the crystal. The core's are given only within the window in which the clean core stays neutral, as judged by the clean array's bands and by opening a bond to trap two carriers.", "r²SCAN": {"crystal's_gap": 0.77, "in_the_perfect_crystal": {"+1/0": 0.25, "0/−1": 0.66}, "window": [0.15, 0.54], "at_the_core": {"0/−1": 0.49}, "binding_eV_with_the_Fermi_level_at_the_window's_ends": [1.5, 1.65]}, "HSE06": {"crystal's_gap": 1.15, "in_the_perfect_crystal": {"+2/+1": 0.07, "+1/0": 0.35, "0/−1": 0.88}, "window": [0.17, 0.92], "at_the_core": {"+1/0": 0.22, "0/−1": 0.71, "−1/−2": 0.84}, "binding_eV_with_the_Fermi_level_at_the_window's_ends": [1.55, 1.93]}}, "by_place": {"about": "r²SCAN's binding at each unlike place that it relaxed, with the charge 0 there and in the perfect crystal.", "columns": ["x from the core's middle (Å)", "y", "the clean site's volume (% over the crystal's)", "nearest atoms", "binding (eV)"], "rows": [[0.2, -0.2, -3.4, "6 Si at 2.37–2.52 Å", 1.6], [0.1, -0.1, -3.4, "5 Si at 2.35–2.55 Å", 1.52], [-0.3, 0.9, -5.0, "5 Si at 2.32–2.59 Å", 1.49], [1.7, -1.1, 5.8, "4 Si at 2.37–2.41 Å", 1.47], [-2.2, 1.1, -10.0, "6 Si at 2.38–2.57 Å", 0.99], [2.6, 2.5, 9.8, "4 Si at 2.36–2.50 Å", 0.81], [-7.4, 10.7, 0.2, "4 Si at 2.32–2.35 Å", 0.3, "between the dislocations"]]}, "structures_in_r²SCAN": {"about": "Of the main states. Atoms are given in Å from the guest, with z along the line, and at the core y normal to {111}. The crystal's nearest neighbours are 2.36 Å apart. A Löwdin charge depends on its basis, and suits only a comparison of the two places.", "clean_core": {"period_ang": 3.85, "in_7.70_ang_of_line": {"rings_of_3_4_5_or_7_atoms": {"5": 4, "7": 6}, "atoms_without_their_four_usual_neighbours": {}}, "shortest_and_longest_bonds_ang": {"Si–Si": [2.26, 2.56]}, "least_and_greatest_bond_angle_deg": [85, 134]}, "at_the_core": {"ang_from_the_core's_middle": 0.3, "side": "level with its middle", "clean_site's_Voronoi_volume_percent_over_the_crystal's": -3.4, "clean_site's_neighbours": {"Si": 4}, "electron's_potential_energy_at_the_clean_site_over_the_far_atoms'_eV": -0.01, "nearest_atoms": "6 Si at 2.37–2.52 Å", "ang_off_its_site": 0.66, "host_atoms_that_moved_over_0.3_bonds": 0, "Lowdin_charge_e": 0.49, "moment_added_to_the_cell_muB": 0.0, "atoms": ["Pt 0.00 0.00 0.00", "Si 1.48 -0.89 1.62", "Si -1.04 1.38 -1.69", "Si -0.82 1.20 1.95", "Si -1.85 -1.60 -0.02", "Si 2.40 0.47 -0.35", "Si 1.14 -0.84 -2.09", "Si -0.54 0.23 -3.64", "Si 2.46 2.94 -0.20", "Si -3.15 1.04 1.98", "Si -3.17 -1.22 1.87", "Si -3.20 -1.20 -1.87", "Si -3.30 1.07 -1.86", "Si 1.43 -3.31 1.75", "Si -0.84 3.54 1.91", "Si -0.43 0.07 4.11", "Si 1.35 -3.28 -2.16", "Si -0.90 3.66 -1.94"]}, "in_the_perfect_crystal": {"nearest_atoms": "4 Si at 2.33–2.34 Å", "ang_off_its_site": 0.15, "host_atoms_that_moved_over_0.3_bonds": 0, "Lowdin_charge_e": 0.39, "moment_added_to_the_cell_muB": 0.0, "relaxation_volume_from_the_cell's_pressure_ang3": -2.2, "atoms": ["Pt 0.00 0.00 0.00", "Si -0.20 2.31 -0.24", "Si -2.23 -0.66 -0.21", "Si 1.21 -0.95 1.76", "Si 1.05 -0.81 -1.93", "Si -0.01 -0.05 3.64", "Si 2.10 3.04 -0.15", "Si -1.18 3.12 1.76", "Si -2.20 -3.07 -0.14", "Si -3.36 0.00 1.76", "Si 3.36 -0.06 1.83", "Si 3.29 -0.04 -2.02", "Si -0.05 -0.02 -3.90", "Si 1.08 -3.17 -2.02", "Si 1.13 -3.26 1.84", "Si -3.42 0.01 -2.10", "Si -1.22 3.19 -2.13"]}}, "run_times": ["r²SCAN relaxation of the host alone in the dipole's cell, with a search for lower electronic states, in our DFT code (616 atoms): 462 s on 32 vCPUs (AMD EPYC).", "a search of a defect's sites and shapes, with the learned potential PET-MAD, 2 runs (576 to 616 atoms): 166 to 260 s each on 16 vCPUs (AMD EPYC, Intel Xeon).", "r²SCAN relaxation of the defect in the dipole's cell, with a search for lower electronic states, in our DFT code, 21 runs (616 atoms): 39 to 147 s each on one H100.", "relaxations with a learned potential, and not DFT, 10 runs (576 to 616 atoms): 5 to 18 s each on one shared H100.", "r²SCAN relaxation of the host after the guest has left, in the dipole's cell, with a search for lower electronic states, in our DFT code, 4 runs (616 atoms): 27 to 32 s each on one H100.", "HSE06 single point of the defect in the dipole's cell, with a search for lower electronic states, in our DFT code, 4 runs (616 atoms): 59 to 67 s each on one H100.", "HSE06 single point of the host alone in the dipole's cell, with a search for lower electronic states, in our DFT code (616 atoms): 51 s on one H200.", "r²SCAN relaxation of carriers that the clean core traps, in the dipole's cell, with a search for lower electronic states, in our DFT code, 2 runs (616 atoms): 401 to 707 s each on 32 vCPUs (AMD EPYC).", "dielectric-dependent r²SCAN hybrid single point of the defect in the dipole's cell, with a search for lower electronic states, in our DFT code (616 atoms): 79 s on one H100.", "dielectric-dependent r²SCAN hybrid single point of the host alone in the dipole's cell, with a search for lower electronic states, in our DFT code (616 atoms): 67 s on one H200.", "r²SCAN relaxation of the host alone in the perfect supercell, with a search for lower electronic states, in our DFT code (576 atoms): 321 s on 32 vCPUs (AMD EPYC).", "r²SCAN relaxation of the defect in the perfect supercell, with a search for lower electronic states, in our DFT code, 5 runs (576 atoms): 577 to 1,567 s each on 32 vCPUs (AMD EPYC).", "HSE06 single point of the defect in the perfect supercell, with a search for lower electronic states, in our DFT code, 5 runs (576 atoms): 54 to 64 s each on one H100.", "HSE06 single point of the host alone in the perfect supercell, with a search for lower electronic states, in our DFT code (576 atoms): 47 s on one H100.", "dielectric-dependent r²SCAN hybrid single point of the defect in the perfect supercell, with a search for lower electronic states, in our DFT code (576 atoms): 81 s on one H100.", "dielectric-dependent r²SCAN hybrid single point of the host alone in the perfect supercell, with a search for lower electronic states, in our DFT code (576 atoms): 56 s on one H200."]}